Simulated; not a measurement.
{"formula": "KY3F10", "space_group": "Fm-3m", "property": "point defect", "of": {"defect": "interstitial K"}, "method": {"name": "r²SCAN supercell at one k-point, searched from several starting structures in PBEsol, relaxed in VASP, given its energies by single points in our DFT code, corrected for its size, and set against HSE06's band edges", "program": "VASP 6.6.1 for the supercells' structures, with our DFT code for their energies, our DFT code for the band edges and the permittivity, and pydefect 0.10.1 for the correction", "known_error": "This sort of defect wasn't checked systematically, but donors' levels deeper than 0.1 eV were 0.4 eV from measured ones on average, and anion vacancies' 0.6 eV; formation energies were 0.5 eV off for Schottky and Frenkel pairs, nearly all in halides, and a like calculation of neutral oxygen vacancies was 0.8 eV off. All those tests but the oxygen vacancies' had VASP's energies for the supercells, and not our DFT code's. The cells weren't relaxed again in our DFT code, which would usually change the energies only slightly."}, "notes": ["Charges from +1 to −3 were calculated, in a supercell of 112 atoms whose images lie 11.5 Å apart. There, at one mean-value k-point, away from Γ, VASP relaxed eleven defect structures with PBEsol, and then, with r²SCAN, the best at each charge that the defect held. A relaxation stops, often at its first step in the second functional, once it is predicted to gain under 4 meV more in the first or 8 meV in the second, and that gain is counted. One that runs out of steps may have up to 50 meV left. The size correction (after Kumagai and Oba) uses a static permittivity of 9.4.", "Only its likeliest places were calculated, so a lower one may have been missed. Only the nearest neighbours are listed, so longer bonds may be left out. HSE06 often makes so wide a gap too narrow, by a few tenths of an eV or, in the widest, by over 2 eV, so levels may lie further from one edge or both than is given, and one just inside the true gap may be missed. The edges' error also passes into the formation energies of charged states, and of those with a shallow or localised carrier.", "The remaining notes are on the crystal's structure and ground state.", "The gap of a halide in r²SCAN is typically 25 to 35% too narrow, by our tests."], "caution": "Some of these results are doubtful; see the notes after them.", "structure": {"cell": {"a": 11.54}, "sites": [["K", "8c", 0.25, 0.25, 0.25], ["Y", "24e", 0.2599, 0, 0], ["F", "32f", 0.3879, 0.3879, 0.3879], ["F", "48h", 0, 0.1659, 0.1659]], "relaxed_in": "r²SCAN", "starting_structure": "a measured one from the Crystallography Open Database"}, "values": {"host_band_gap_eV": 9.16, "stable_charges": null, "transition_levels": [{"charges": "+1/0", "above_valence_band_eV": null, "below_conduction_band_eV": null}], "formation_energy_with_fermi_level_at_valence_band_top_eV": {"+1": -5.52, "0": null}, "formation_energy_with_fermi_level_in_mid_gap_eV": -0.94, "growth_for_these_energies": {"favours_the_defect": "most", "chemical_potentials_from_elements_at_0_K_eV": {"K": -0.31}, "in_equilibrium_with": ["elemental Y", "solid KY₂F₇ from the Materials Project"]}, "opposite_growth": {"chemical_potentials_from_elements_at_0_K_eV": {"K": -5.29}, "in_equilibrium_with": ["F₂ gas at 1000 K and 1 bar", "solid YF₃ from the Materials Project"], "adds_to_formation_energy_eV": 4.98}, "unpaired_electrons": {"+1": 0, "0": 1}}, "ground_state": {"method": "r²SCAN", "program": "our DFT code", "energy_above_hull_meV_per_atom": 0, "magnetic_order": "none"}, "notes_on_the_results": {"notes": ["Aligned by the mean electrostatic potential, HSE06's valence-band top lies 1.06 eV below r²SCAN's, and its conduction-band bottom 0.46 eV above r²SCAN's, whose gap is 7.64 eV with the supercell's settings. Unless it is said below, a deep level stays put while those edges move, so its depth changes by that edge's shift.", "The formation energies and levels are from single points in our DFT code with r²SCAN, at the same k-point, on the structures that VASP relaxed: the perfect cell's and the defect's at charges of +1, 0, −1, −2 and −3, and also as the trapped electron distorts it. The elements' energies are our DFT code's too, as the chemical potentials are. The structures, the spins, the orbitals that decide which states count and the relaxation that follows a capture are VASP's. So are r²SCAN's own gap and band edges above.", "At a charge of +1, it has 12 F at 2.67 Å and 6 Y at 3.11 Å. At a charge of −1, it has 12 F at 2.61 to 2.68 Å and 6 Y at 3.10 to 3.14 Å. At a charge of −2, with one unpaired electron and 71% of the atoms' spin on six Y, it has 12 F at 2.63 to 2.69 Å and 6 Y at 3.12 to 3.15 Å. At a charge of −3, it has 12 F at 2.63 to 2.69 Å and 6 Y at 3.13 to 3.16 Å. At a charge of 0 the defect has the localised electron. 35% of its orbital is on one Y, with 35% in all on five more Y, up to 5.2 Å away. The first Y's 8 bonds to F, of 2.25 to 2.29 Å, lengthen by between 0.02 and 0.09 Å.", "From its element at 0 K, whatever else that would form, it costs 0.31 eV less.", "The following capture's numbers are only for information, and aren't settled, since the energy of one of its two charges isn't. At a charge of 0 the defect can capture a hole from the valence-band top, which frees 7.89 eV. The atoms then move, by 2.8 amu^½ Å in mass-weighted distance, and give 1.73 eV to phonons, so the emission peaks at 6.16 eV. Of that relaxation, 0.49 eV is the correction for the cell's size, mostly for the ions' polarisation beyond it. The motion and its forces are only those within the cell. By the forces that set off that motion, the phonons' mean energy is 45 meV, and so the Huang–Rhys factor is 38. That makes the band 0.66 eV wide at half its height in the cold, and 0.78 eV at 300 K. The two states' parabolas cross 5.5 eV up, which is the classical barrier to capture without light. Any error in HSE06's gap passes into these energies.", "At a charge of −1 or −2 or −3 the defect has more electrons than its kind usually holds. The extra electrons may be trapped on the host's atoms beside it, and no run shows whether they would be lower if trapped far away.", "At a charge of 0 the electron is loosely trapped. In our tests such ones came out up to 1.1 eV deeper than in HSE06, so that charge's energy and levels aren't settled. A charge more negative than 0 would be unusual for this defect, and isn't counted. Whether a charge more negative than 0 is stable isn't known, since that turns on an energy that this method can't give.", "These numbers aren't settled, and are only for information. The charges that came out stable are +1, 0, −1, −2 and −3. With the Fermi level at the valence-band top, the formation energy came out at 2.37 eV at a charge of 0, 10.39 eV at −1, 18.93 eV at −2 and 27.46 eV at −3. A localised carrier's energy is from an orbital of the distorted cell without it, and moves with its band edge from r²SCAN to HSE06. Counted from the valence-band top, the runs put the level (+1/0) at 7.89 eV, the level (0/−1) at 8.02 eV, the level (−1/−2) at 8.53 eV and the level (−2/−3) at 8.54 eV.", "F₂ is taken as no richer than at 1000 K and 1 bar, and all else is at 0 K. With the Fermi level less than 5.52 eV above the valence-band top its energy is below zero, so it would form until it had pushed the Fermi level back."]}, "run_times": {"this_property": ["Our DFT code, r²SCAN single point (28 atoms, 3×3×3 k-mesh): 7 s on 4 vCPUs (AMD EPYC).", "Our DFT code, HSE06 single point (28 atoms, 16 k-points): 31 s on 16 vCPUs (AMD EPYC).", "Our DFT code, r²SCAN single point with band energies (28 atoms, 4×4×4 k-mesh, bands at 4 k-points): 10 s on 4 vCPUs (AMD EPYC).", "Our DFT code, r²SCAN DFPT Γ-point phonons, permittivity and Born charges with their ground state (28 atoms, 3×3×3 k-mesh, further k-points of its own for the field's response): 38 s on 16 vCPUs (AMD EPYC).", "pydefect, finite-size charge corrections, 21 runs: 2 to 6 s each on 4 vCPUs, summing to 62 s.", "Our DFT code, r²SCAN single point, 7 runs (1 k-point): from 28 s (113 atoms, charged cell) to 3.2 min (113 atoms, spin-polarised) on 4 vCPUs (Intel Xeon), summing to 9.0 min.", "Our DFT code, r²SCAN single point with band energies (28 atoms, 4×4×4 k-mesh, bands at 14 k-points): 38 s on 4 vCPUs (Intel Xeon).", "Its runs, timed or not, include those on the perfect crystal, and any on an element, but not those behind its hull of competing phases."]}}